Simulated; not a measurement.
{"formula": "HoMn12", "space_group": "I-4m2", "property": "orbital make-up of the electronic states", "method": {"name": "r²SCAN, with Löwdin's projections of the states", "program": "our DFT code", "known_error": "In our tests on 61 crystals, our DFT code and VASP agreed within 0.05 eV on a centre and 1 point on a share nine times in ten, but another choice of orbitals often changes a share by 10 to 60% of itself, and typically moves a centre by 0.1 eV, or by 0.3 for an early metal's d and 0.7 for a metal's p."}, "notes": ["Our DFT code projects the states on free atoms' orbitals, made orthogonal by Löwdin's method, and our own script averages over energy, so counts and shares are approximate.", "A shell's centre is the mean energy of the middle 80% of its filled states, over all its element's atoms, and its marks are the means around their 10% and 90% points. Its count includes its share of the bonds, so a formally empty shell has one too.", "Energies are from the Fermi level, and states are counted down to −12 eV, or −17 for Ho 5d. A shell may have gaps between its marks, so its centre is a mean and needn't be a level. Weight in a distant band can pull a mark far out, and the centre too.", "Densities of states are of both spins, and are converged to about 5%, except beside narrow peaks and in dips. Those at the Fermi level are averaged over about 0.1 eV, so beside a steep edge they take in its tail.", "The rest of the states lies in shells that aren't named, such as most elements' outer s, or in no orbital, as between the atoms. Most metals' empty p shells aren't projected on, so their neighbours' counts and shares take in part of that weight.", "The d shell of Ho is wide enough to take in part of the neighbours' states, so its weight in the filled states and at the Fermi level can be too high.", "The remaining notes are on the crystal's structure and ground state.", "Ho is calculated as trivalent, with its 4f electrons held in the core, so their moment and levels are left out. Its PAW file is pslibrary's, regenerated with an added f projector that was set by agreement with VASP.", "r²SCAN can give a metal moments that are too large, or that the real one lacks, and can choose the wrong order.", "r²SCAN's large moments on Mn made several metals' volumes over 5% too large in our tests."], "caution": "The crystal's structure or ground state is in some doubt; see the notes after the results.", "values": {"filled_shells": {"Ho 5d": {"electrons_per_atom": 2.4, "centre_eV": -2.28, "lower_mark_eV": -4.8, "upper_mark_eV": -0.5}, "Mn 3d": {"electrons_per_atom": 5.6, "centre_eV": -3.38, "lower_mark_eV": -4.6, "upper_mark_eV": -1.4}}, "states_at_the_fermi_level_per_eV_per_atom": 0.35, "mean_states_per_eV_per_atom_in_ranges_from_the_fermi_level": {"−1.5 to 0 eV": 0.65, "−0.3 to 0 eV": 0.42, "0 to 0.3 eV": 0.69, "0 to 1.5 eV": 1.28}, "shares_at_the_fermi_level_percent": {"Mn 3d": 70, "Ho 5d": 11, "the rest": 19}, "states_at_the_fermi_level_per_eV_per_atom_of_its_element": {"Ho 5d": 0.5, "Mn 3d": 0.27}}, "structure": {"cell": {"a": 9.043, "c": 5.031}, "sites": [["Ho", "2a", 0, 0, 0], ["Mn", "8h", 0.2463, 0.7463, 0.25], ["Mn", "8i", 0.2235, 0, 0.5275], ["Mn", "8i", 0.3516, 0, 0.036]], "relaxed_in": "r²SCAN", "starting_structure": "a measured one from the Crystallography Open Database"}, "ground_state": {"method": "r²SCAN", "program": "our DFT code", "energy_above_hull_meV_per_atom": 14, "magnetic_order_without_4f_moments": "antiferromagnetic", "kind_of_order_is_decided_in_this_method": false}, "notes_on_the_results": {"notes": ["Within 1.5 eV of the Fermi level the density of states, per eV and atom and averaged over about 0.1 eV, is highest (2.30) at +0.60 eV. Within 1.5 eV of the Fermi level it is lowest (0.35) at the Fermi level.", "The remaining notes are on the crystal's structure and ground state.", "Its volume ends 18% larger than in the measured structure from which it began, which is beyond the usual error.", "The crystal's relaxation began in space group I4/mmm with 13 atoms in the primitive cell, and didn't keep that symmetry.", "The magnetic order is undecided, since the runs disagree on how the lowest states rank.", "Against the structure on which the magnetic orders were first compared, the lowest one's relaxation strains the crystal by up to 1.9% and shifts atoms by up to 0.18 Å."]}, "run_times": {"this_property": ["Our DFT code, r²SCAN single point with density of states (26 atoms, 112 k-points, 832-point k-mesh for the density of states, spin-polarised): 3.4 min on 16 vCPUs (AMD EPYC)."]}}